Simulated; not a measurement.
{"formula": "Na4CdU3N8", "space_group": "R-3m", "property": "point defect", "of": {"defect": "Cd on U's site"}, "method": {"name": "r²SCAN supercell at one k-point, searched from several starting structures in PBEsol, relaxed in VASP, given its energies by single points in our DFT code, corrected for its size, and set against HSE06's band edges", "program": "VASP 6.6.1 for the supercells' structures, with our DFT code for their energies, our DFT code for the band edges and the permittivity, and pydefect 0.10.1 for the correction", "known_error": "This sort of defect wasn't checked systematically, but donors' levels deeper than 0.1 eV were 0.4 eV from measured ones on average, and anion vacancies' 0.6 eV; formation energies were 0.5 eV off for Schottky and Frenkel pairs, nearly all in halides, and a like calculation of neutral oxygen vacancies was 0.8 eV off. All those tests but the oxygen vacancies' had VASP's energies for the supercells, and not our DFT code's. The cells weren't relaxed again in our DFT code, which would usually change the energies only slightly."}, "notes": ["Charges from −2 to −4 were calculated, in a supercell of 64 atoms whose images lie 9.7 Å apart. There, at one mean-value k-point, away from Γ, VASP relaxed eight defect structures with PBEsol, and then, with r²SCAN, the best at each charge that the defect held. A relaxation stops, often at its first step in the second functional, once it is predicted to gain under 4 meV more in the first or 8 meV in the second, and that gain is counted. One that runs out of steps may have up to 50 meV left. The size correction (after Kumagai and Oba) uses a static permittivity of 9 to 30 by axis.", "The remaining notes are on the crystal's structure and ground state.", "One of its competing phases is an azide, and r²SCAN makes azides too stable beside N₂. So an azide can seem stable though the real one would release energy by giving off N₂.", "In our tests against measurement, r²SCAN bound U₂N₃ too strongly, by 0.12 to 0.15 eV per atom, though it had UN's formation energy right.", "With spin–orbit coupling a gap in r²SCAN is usually too narrow, so it needn't be nearer the real one than the gap without."], "caution": "Some of these results are doubtful; see the notes after them.", "values": {"host_band_gap_eV": 2.27, "stable_charges": null, "transition_levels": [{"charges": "-1/-3", "above_valence_band_eV": null, "below_conduction_band_eV": null}, {"charges": "-3/-4", "above_valence_band_eV": null, "below_conduction_band_eV": null}], "formation_energy_with_fermi_level_at_valence_band_top_eV": {"-1": null, "-3": null, "-4": 7.75}, "formation_energy_with_fermi_level_in_mid_gap_eV": null, "growth_for_these_energies": {"chemical_potentials_from_elements_at_0_K_eV": {"Cd": -0.06, "U": -4.65}, "in_equilibrium_with": ["the phases into which the crystal would decompose, in its place", "solid NaCd₂ (structure by analogy)", "solid Na₂Cd₁₁ from the Materials Project", "solid NaN₃ from the Materials Project", "solid NaUN₂ from Alexandria"]}, "unpaired_electrons": {"-3": 1, "-4": 0}}, "structure": {"cell": {"a": 6.901, "c": 16.82}, "sites": [["Na", "3a", 0, 0, 0], ["Na", "9e", 0.5, 0, 0], ["Cd", "3b", 0, 0, 0.5], ["U", "9d", 0.5, 0, 0.5], ["N", "6c", 0, 0, 0.23], ["N", "18h", 0.1482, 0.8518, 0.1037]], "relaxed_in": "r²SCAN", "starting_structure": "a calculated one from the Alexandria database"}, "ground_state": {"method": "r²SCAN", "program": "our DFT code", "energy_above_hull_meV_per_atom": 27, "magnetic_order": "none"}, "notes_on_the_results": {"notes": ["Those differ slightly, which adds to the error of any difference between the runs, and can by itself fail a check.", "Aligned by the mean electrostatic potential, HSE06's valence-band top lies 0.42 eV below r²SCAN's, and its conduction-band bottom 0.75 eV above r²SCAN's, whose gap is 1.10 eV with the supercell's settings. These values leave out spin–orbit coupling, which narrows the ground state's gap by 0.21 eV. Unless it is said below, a deep level stays put while those edges move, so its depth changes by that edge's shift.", "The formation energies and levels are from single points in our DFT code with r²SCAN, at the same k-point, on the structures that VASP relaxed: the perfect cell's and the defect's at charges of −2, −3 and −4, and also as the trapped hole distorts it. The elements' energies are our DFT code's too, as the chemical potentials are. The structures, the spins, the orbitals that decide which states count, the band masses and the relaxation that follows a capture are VASP's. So are r²SCAN's own gap and band edges above.", "The level (−1/−3) isn't settled: at a charge of −1, its hole might trap itself in so polar a crystal, and no distortion that would trap it was calculated. It isn't known whether the defect can turn positive. It isn't clear whether one of its orbitals shifts with a band edge from r²SCAN to HSE06, which leaves its level (−3/−4) unsettled.", "At a charge of −4, it has 6 N at 2.46 to 2.50 Å, where U had 6 N at 2.17 to 2.26 Å. At a charge of −3, with one unpaired electron and 66% of the atoms' spin on eight N, it has 6 N at 2.46 Å, where U had 6 N at 2.17 to 2.26 Å. At a charge of −2, it has 6 N at 2.42 to 2.47 Å, where U had 6 N at 2.17 to 2.26 Å.", "By these energies the crystal can't form from N₂ at 1000 K and 1 bar (−1.03 eV for N), so, of the growths that its competing phases allow, the one that needs the least of that gas is taken, whether or not it is the best. These energies put the crystal 27 meV per atom above its competing phases of other formulas, which is within the functional's error, so it is taken as level with them, which narrows the chemical potentials' range or fixes them.", "At a charge of −3 the defect can capture an electron from the conduction-band bottom, which frees 1.19 eV. Its luminescence isn't settled, since its level (−3/−4) turns on whether one of its orbitals moves with a band edge, which is in doubt, so these numbers are only for information. The atoms then move, by 0.8 amu^½ Å in mass-weighted distance, and give 0.30 eV to phonons, so the emission peaks at 0.90 eV. Of that relaxation, 0.22 eV is the correction for the cell's size, mostly for the ions' polarisation beyond it. The motion and its forces are only those within the cell. By the forces that set off that motion, the phonons' mean energy is 57 meV, and so the Huang–Rhys factor is 5.2. That makes the band 0.31 eV wide at half its height in the cold, and 0.34 eV at 300 K. The two states' parabolas cross 0.68 eV up, which is the classical barrier to capture without light. Any error in HSE06's gap passes into these energies.", "Much of the conduction-band bottom lies on U, whose 5f levels r²SCAN misplaces, so the defect's levels are less sure than usual.", "These further numbers aren't settled. With a calculated band mass of 1.3 free-electron masses, a hydrogen-like model would bind the hole at a charge of −1 by roughly 0.17 eV.", "Whether a charge more positive than −1 is stable isn't known, since that turns on an energy that this method can't give.", "These numbers aren't settled, and are only for information. With the Fermi level at the valence-band top, the formation energy came out at 6.44 eV or less at a charge of 0, 6.48 eV or less at −1, 6.65 eV at −2 and 6.67 eV at −3. A bound isn't a run's energy, but that of the next charge with a weakly bound carrier added. Counted from the valence-band top, the runs put the level (−3/−4) at 1.08 eV.", "With the Fermi level less than 0.34 eV below the conduction-band bottom its energy is below zero, so it would form until it had pushed the Fermi level back.", "The size correction reaches 2.4 eV, so the energy at a charge of −3 and −4 is less sure. This Cd has no valence electron left to give once the defect's charge is −4, so at −2 the further holes are on the host's atoms. Only the nearest neighbours are listed, so longer bonds may be left out.", "With two or more holes, this defect may have a lower structure than the search found, since the atoms around it can then bond or move in more ways than were tried. So the values that this is likeliest to change aren't given, and the others are for the structures that were found.", "The remaining notes are on the crystal's structure and ground state.", "At its size, the gap in r²SCAN is typically 20 to 40% too narrow, by our tests, and can be under half the real one."]}, "run_times": {"this_property": ["Our DFT code, r²SCAN single point (16 atoms, 50 k-points): 9 s on 4 vCPUs (Intel Xeon).", "Our DFT code, HSE06 single point (16 atoms, 4×4×4 k-mesh): 36 s on 16 vCPUs (Intel Xeon).", "Our DFT code, r²SCAN single point with band energies (16 atoms, 108 k-points, bands at 4 k-points): 18 s on 4 vCPUs (Intel Xeon).", "Our DFT code, r²SCAN DFPT Γ-point phonons, permittivity and Born charges with their ground state (16 atoms, 98 k-points, 256-point k-mesh for the field's response in a reduced basis): 19 min on 16 vCPUs (Intel Xeon).", "pydefect, finite-size charge corrections, 18 runs: 2 to 5 s each on 4 vCPUs, summing to 43 s.", "Our DFT code, r²SCAN single point, 5 runs (64 atoms, 1 k-point): from 78 s to 2.2 min (both of those: charged cell) on 4 vCPUs (Intel Xeon), summing to 8.6 min.", "Our DFT code, r²SCAN single point with band energies (16 atoms, 108 k-points, bands at 14 k-points): 18 s on 4 vCPUs (Intel Xeon).", "Its runs, timed or not, include those on the perfect crystal, and any on an element, but not those behind its hull of competing phases."]}}